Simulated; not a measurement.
{"formula": "ZnGa2S4", "space_group": "I-4", "property": "relaxed structure and ground state", "method": {"name": "AM05", "program": "VASP 6.6.1", "in_general": "The crystal is relaxed with density functional theory in VASP, a plane-wave PAW code, using AM05, a GGA functional, with spin. DFT starts from a learned potential's guess (PET-MAD or PET-OMat) where that lies near the starting structure, and from the starting structure too where the guess goes far. A few collinear magnetic orders are tried wherever a moment survives, and the relaxation keeps the starting symmetry unless such an order lowers it. All this is at 0 K, for perfectly ordered crystals, without zero-point energy, spin–orbit coupling, a Hubbard U or long-range dispersion forces. VASP gives the energies, forces and stresses, and our own optimiser moves the atoms and the cell, with the stress corrected for the finite cutoff."}, "structure": {"cell": {"a": 5.296, "c": 10.382}, "sites": [["Zn", "2a", 0, 0, 0], ["Ga", "2b", 0, 0, 0.5], ["Ga", "2c", 0, 0.5, 0.25], ["S", "8g", 0.2401, 0.2528, 0.6305]], "relaxed_in": "AM05", "starting_structure": "a calculated one from the Materials Project", "before_relaxation": {"space_group": "I-4", "cell": {"a": 5.309, "c": 10.415}, "sites": [["Zn", "2a", 0, 0, 0], ["Ga", "2b", 0, 0, 0.5], ["Ga", "2c", 0, 0.5, 0.25], ["S", "8g", 0.2409, 0.2506, 0.6301]]}}, "values": {"volume_Å3_per_atom": 20.8, "density_g_per_cm3": 3.8, "band_gap_eV": 2.4, "least_direct_gap_eV": 2.4, "magnetic_order": "none"}, "notes_on_the_results": {"notes": ["Relaxed ZnGa₂S₄: space group I-4, 7 atoms in the primitive cell, 20.80 Å³ per atom, 3.80 g/cm³", "Neighbours: Zn has 4 S at 2.33 Å [ZnS₄ tetrahedron]. Ga1 has 4 S at 2.29 Å [GaS₄ tetrahedron]. Ga2 has 4 S at 2.29 Å [GaS₄ tetrahedron, angles 107 to 114°]. S has 2 Ga at 2.29 Å and 1 Zn at 2.33 Å. The shortest Zn–Ga distance is 3.71 Å and Ga–Ga 3.71 Å.", "Elemental S couldn't be calculated in AM05, so there is no formation energy.", "Magnetism: no moments survive from a start with parallel spins.", "Band gap (AM05): 2.40 eV, direct, at Γ."]}, "run_times": {"this_calculation": ["VASP, AM05 single point, 2 runs (7 atoms): 20 s (32 k-points, spin-polarised, light settings) and 23 s (128 k-points) on 16 vCPUs (AMD EPYC).", "The learned potential PET-OMat, finite-difference Hessian to precondition DFT's relaxation (7 atoms): 8 s on 4 vCPUs (AMD EPYC).", "VASP, AM05 relaxation (7 atoms, 32 k-points, 3 steps): 43 s on 16 vCPUs (AMD EPYC).", "VASP, AM05 single point with band energies (7 atoms, 75 k-points, bands at 108 k-points): 50 s on 16 vCPUs (AMD EPYC).", "Together these used 37 vCPU-minutes."]}}